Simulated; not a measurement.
{"formula": "CaCdSn2Se4", "space_group": "P2/m", "property": "point defect", "of": {"defect": "Cr on Cd's site"}, "method": {"name": "r²SCAN+rVV10 supercell at one k-point, searched from several starting structures in PBEsol, corrected for its size, and set against HSE06's band edges", "program": "VASP 6.6.1, with our DFT code for the band edges and the permittivity, and pydefect 0.10.1 for the correction", "known_error": "Twenty-nine levels of Ti to Cu, nearly all in tetrahedral semiconductors, were 0.2 eV from measured ones on average, but both in gaps of over 3.5 eV were 0.8 too high; formation energies were 0.5 eV off for Schottky and Frenkel pairs, nearly all in halides, and a like calculation of neutral oxygen vacancies was 0.8 eV off; those tests had no host whose gap r²SCAN closes."}, "notes": ["Charges from +4 to −2 were calculated, in a supercell of 48 atoms whose images lie 11.0 Å apart. There, at one mean-value k-point, away from Γ, VASP relaxed 44 defect structures with PBEsol, and then, with r²SCAN+rVV10, the best at each charge that the defect held. A relaxation stops, often at its first step in the second functional, once it is predicted to gain under 4 meV more in the first or 8 meV in the second, and that gain is counted. One that runs out of steps may have up to 50 meV left. The size correction (after Kumagai and Oba) uses a static permittivity of 91 to 124 by axis, from our DFT code's perturbation theory with r²SCAN. That functional gives this crystal next to no gap, so the permittivity is a rough one, from a coarse k-mesh that avoids the points of high symmetry, and with the response to a field in HSE06.", "Where Cr has a partly filled d or f shell, its levels are less sure, since r²SCAN misplaces such a shell.", "The values leave out spin–orbit coupling."], "caution": "Some of these results are doubtful; see the notes after them.", "values": {"host_band_gap_eV": 0.27, "stable_charges": [1, 0], "further_charges_may_be_stable": true, "transition_levels": [{"charges": "+1/0", "above_valence_band_eV": null, "below_conduction_band_eV": null}], "formation_energy_with_fermi_level_at_valence_band_top_eV": {"+2": 0.62, "+1": 0.12, "0": null}, "formation_energy_with_fermi_level_in_mid_gap_eV": 0.25, "growth_for_these_energies": {"favours_the_defect": "most", "chemical_potentials_from_elements_at_0_K_eV": {"Cr": -0.74, "Cd": -0.5}, "in_equilibrium_with": ["the phases into which the crystal would decompose, in its place", "elemental Sn", "solid CdSe from the Materials Project", "solid SnSe from the Materials Project", "solid CdCr₂Se₄ from the Materials Project"]}, "unpaired_electrons": {"+1": 3}}, "structure": {"cell": {"a": 7.232, "b": 4.174, "c": 7.271, "beta": 109.65}, "sites": [["Ca", "1a", 0, 0, 0], ["Cd", "1e", 0.5, 0.5, 0], ["Sn", "1f", 0, 0.5, 0.5], ["Sn", "1g", 0.5, 0, 0.5], ["Se", "2m", 0.2599, 0, 0.764], ["Se", "2n", 0.2494, 0.5, 0.2411]], "relaxed_in": "r²SCAN+rVV10", "starting_structure": "a calculated one from the Alexandria database"}, "ground_state": {"method": "r²SCAN+rVV10", "program": "our DFT code", "energy_above_hull_meV_per_atom": 81, "magnetic_order": "none"}, "notes_on_the_results": {"notes": ["Aligned by the mean electrostatic potential, HSE06's valence-band top lies 0.16 eV below r²SCAN+rVV10's, and its conduction-band bottom 0.14 eV above r²SCAN+rVV10's, whose bands overlap by 0.03 eV with the supercell's settings. Since its bands meet or nearly do, r²SCAN+rVV10's edges needn't be the same states as HSE06's, so whatever rests on them is rough. Unless it is said below, a deep level stays put while those edges move, so its depth changes by that edge's shift.", "The level (+1/0) isn't given: a further electron may well be held like the one before it, but this method can't show how deeply. It isn't known whether the defect can turn negative.", "At a charge of +1, with three unpaired electrons and 88% of the atoms' spin on one Cr, it has 6 Se at 2.62 to 2.80 Å, where Cd had 6 Se at 2.88 to 2.91 Å.", "These energies put the crystal 81 meV per atom above its competing phases of other formulas, so it is taken as level with them, which narrows the chemical potentials' range or fixes them.", "These further numbers aren't settled. By r²SCAN+rVV10's own states, at +4, +2, +1, 0, −1 and −2, (+1/0) lies 0.01 eV inside the conduction band.", "These numbers aren't settled, and are only for information. With the Fermi level at the valence-band top, the formation energy came out at 0.39 eV or less at a charge of 0. A bound isn't a run's energy, but that of the next charge with a weakly bound carrier added.", "With the Fermi level at the valence-band top, the formation energy is 2.84 eV at a charge of +4, 1.22 eV at −1 and 2.04 eV at −2. By these runs those charges are never stable, and in a larger cell the defect may not keep them.", "No growth is in equilibrium with so unstable a crystal. Its own atoms' chemical potentials are on average 0.08 eV higher than those that are used, and one element's may be many times that, which would shift the formation energies, but not the levels.", "At a charge of +2, where it isn't stable, the last carriers may be the band's own, which only so small a cell holds near the defect. Only the nearest neighbours are listed, so longer bonds may be left out.", "The remaining notes are on the crystal's structure and ground state.", "The ground state's bands, in r²SCAN+rVV10, touch or overlap only slightly, and that functional can close a real gap."]}, "run_times": {"this_property": ["Our DFT code, r²SCAN single point, 2 runs (8 atoms): 12 s (48 k-points) and 30 s (200 k-points) on 4 vCPUs (Intel Xeon).", "Our DFT code, r²SCAN single point with band energies, 2 runs (8 atoms, 120 k-points): 12 s (bands at 193 k-points) and 49 s (bands at 951 k-points) on 16 vCPUs.", "Our DFT code, r²SCAN single point with band energies, 2 runs (8 atoms): 22 s (120 k-points, bands at 10 k-points) and 24 s (96 k-points, bands at 4 k-points) on 4 vCPUs (Intel Xeon).", "Our DFT code, HSE06 single point with band energies, 2 runs (8 atoms, 80 k-points): 1.9 min (bands at 2 k-points) and 3.8 min (bands at 5 k-points) on 16 vCPUs.", "Our DFT code, r²SCAN DFPT permittivity and Born charges with their ground state (8 atoms, 48 k-points): 2.9 min on 16 vCPUs (Intel Xeon).", "Our DFT code, HSE06 DFPT permittivity and Born charges with their ground state (8 atoms, 48 k-points): 14 min on 32 vCPUs (Intel Xeon).", "Our DFT code, r²SCAN DFPT Γ-point phonons with their ground state (8 atoms, 48 k-points): 8.3 min on 16 vCPUs (Intel Xeon).", "pydefect, finite-size charge corrections, 42 runs: 2 to 3 s each on 4 vCPUs (AMD EPYC), summing to 1.8 min.", "Its runs, timed or not, include those on the perfect crystal, and any on an element, but not those behind its hull of competing phases."]}}